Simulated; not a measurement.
{"material": "amorphous Al₆₅P₂₂K₈Ca₅ oxide", "family": "silicate glasses and oxynitrides", "design": {"base": "Al", "second": "P", "second_percent": 22, "third": "K", "third_percent": 8, "fourth": "Ca", "fourth_percent": 5, "nitrogen": 0}, "nominal_atomic_percent": {"Al": 24.86, "Ca": 1.91, "K": 3.06, "O": 61.76, "P": 8.41}, "method": "The learned potential PET-MAD-S 1.6 cooled 6 melts of about 99 atoms (starting temperature 3700 to 4000 K) at 81 to 88 K/ps, with its pressure corrected to DFT's, to 45% of their starting temperature, and then to 300 K in a few ps. r²SCAN+rVV10 then relaxed each glass's atoms and volume at 0 K. Springs kept the hot anions from pairing. So fast a quench leaves more disorder than a real glass has, and the composition may really crystallise or unmix. VASP then calculated the cells in r²SCAN+rVV10 at one k-point, without spin. A cell counts as relaxed if no force is over 0.15 eV/Å. A learned potential proposes how the ions follow a strain or a field, and directions in which it slides are pinned. That can leave one cell's modulus a fifth too high. The moduli are Voigt's averages, an upper bound. Neighbours are counted within 1.32 times the cation's usual distance to its three nearest anions, and their means are over the cations. The mean bond length averages each kind of bond's median. The formation energy is from the elements' crystals and molecules, whose runs had their own cutoff and k-meshes, with no correction. The electrons' responses are plain r²SCAN's. The spectrum is of independent electrons on a finer mesh, with the empty bands raised by HSE06's shift. Tauc's line is fitted where α is 30,000 to 200,000 per cm, and no gap is given where it ends well below the cells' lowest transitions. The index is at 633 nm, from ε∞ in a finite field, with that spectrum's dispersion.", "check_against_measurements": {"summary": "Against measurements on dense films and bulk glasses of oxides and oxynitrides, this method's mean error, and its root-mean-square error in a change, were: density 1% low and 5% (45 cases); Young's modulus 18% low and 21% (29 cases); index 1% high and 3% (34 cases); dielectric constant κ 3% low and 37% (76 cases); Tauc gap 13% low and 23% (31 cases, and 1 with no value). Over amorphous materials of all sorts, they were 1% high and 2% for 50 bond lengths, and 1% high and 13% for 53 coordination numbers. No formation energy or thermal conductivity was compared.", "properties": {"density": {"bar": "met", "least_change_taken_as_resolved": "12%"}, "Young's modulus": {"bar": "missed, with an error in a change of 21% (23% among films), against a bar of 11% and 64% for predicting no change", "least_change_taken_as_resolved": "26%"}, "refractive index": {"bar": "missed, with an error in a change of 4.1% among films, against a bar of 3.5% and 19% for predicting no change", "least_change_taken_as_resolved": "7%"}, "dielectric constant κ": {"bar": "missed, with an error in a change of 37% (45% among films), against a bar of 15% and 90% for predicting no change", "least_change_taken_as_resolved": "57%"}, "Tauc gap": {"bar": "missed, with an error in a change of 23%, against a bar of 9% and 39% for predicting no change", "least_change_taken_as_resolved": "26%"}, "mean bond length": {"bar": "missed, with an error in a change of 2.7% among films, against a bar of 2% and 22% for predicting no change", "least_change_taken_as_resolved": "4%"}, "mean coordination number": {"bar": "missed, with an error in a change of 13% (15% among films), against a bar of 10% and 69% for predicting no change", "least_change_taken_as_resolved": "17%"}}}, "density_g_per_cm3": {"mean": 2.817, "standard_error": 0.025, "cells": 6}, "youngs_modulus_gpa": {"mean": 90.639, "standard_error": 3.571, "cells": 6}, "refractive_index": {"mean": 1.587, "standard_error": 0.008, "cells": 4}, "static_dielectric_constant": {"mean": 7.279, "standard_error": 0.312, "cells": 4}, "tauc_gap_ev": {"mean": 6.156, "standard_error": 0.052, "cells": 4}, "mean_coordination": {"mean": 4.789, "standard_error": 0.049, "cells": 6}, "mean_bond_length_angstrom": {"mean": 1.953, "standard_error": 0.009, "cells": 6}, "formation_energy_ev_per_atom": {"mean": -2.998, "standard_error": 0.007, "cells": 6}, "reuss_lower_bound_on_youngs_modulus_gpa": 70.058, "neighbours": {"Al": {"O": {"number": 4.473, "median_distance_angstrom": 1.799}}, "Ca": {"O": {"number": 6.917, "median_distance_angstrom": 2.462}}, "K": {"O": {"number": 8.167, "median_distance_angstrom": 2.93}}, "O": {"Al": {"number": 1.799, "median_distance_angstrom": 1.799}, "Ca": {"number": 0.226, "median_distance_angstrom": 2.462}, "K": {"number": 0.399, "median_distance_angstrom": 2.93}, "P": {"number": 0.543, "median_distance_angstrom": 1.533}}, "P": {"O": {"number": 4.0, "median_distance_angstrom": 1.533}}}, "spectrum": {"note": "Near and below the gap it includes the defect states that so fast a quench leaves.", "photon_energy_ev": [5.2, 5.7, 6.2, 6.7, 7.2, 7.7, 8.2, 8.7, 9.2], "epsilon_2": [0.002, 0.009, 0.027, 0.069, 0.18, 0.325, 0.496, 0.75, 0.971]}, "notes_on_the_results": {"remarks": ["HSE06's highest filled and lowest empty levels at Γ, which may be a defect's, lie 5.17, 5.26, 5.34, 5.75 eV apart in the cells. It puts the six levels on each side of the gap 1.17 eV further apart, on average, than r²SCAN does.", "Tauc's line is fitted to the cells' mean r²SCAN spectrum of independent electrons, raised by that much, where α is 30,000 to 200,000 cm⁻¹. α first reaches 10,000 cm⁻¹ at 6.50 eV and 100,000 cm⁻¹ at 8.15 eV.", "The cells' own indices are 1.584, 1.581, 1.609, 1.574, and those cells' mean density is 2.814 g/cm³."]}, "run_times": ["melt and quench on the learned potential PET-MAD-S 1.6 (with VASP's single points, to correct its pressure), 6 runs (99 to 100 atoms): 3,510 to 6,638 s each on 4 vCPUs (AMD EPYC, Intel Xeon).", "r²SCAN+rVV10 relaxation in VASP, 6 runs (99 to 100 atoms): 207 to 819 s each on 16 vCPUs (AMD EPYC, Intel Xeon).", "r²SCAN response to a field in VASP, 4 runs (99 to 100 atoms): 477 to 1,092 s each on 16 vCPUs (AMD EPYC, Intel Xeon).", "r²SCAN+rVV10 force constants in VASP, 4 runs (99 to 100 atoms): 457 to 637 s each on 16 vCPUs (AMD EPYC, Intel Xeon).", "r²SCAN+rVV10 elastic constants in VASP, 6 runs (99 to 100 atoms): 624 to 2,132 s each on 16 vCPUs (AMD EPYC, Intel Xeon).", "HSE06 levels in VASP, 4 runs (99 to 100 atoms): 132 to 198 s each on 16 vCPUs (AMD EPYC, Intel Xeon).", "r²SCAN optical spectrum in VASP, 4 runs (99 to 100 atoms): 361 to 619 s each on 16 vCPUs (AMD EPYC, Intel Xeon)."]}